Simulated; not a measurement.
{"formula": "V3Pd4", "space_group": "P6/mmm", "property": "electric field gradients and quadrupole couplings", "method": {"name": "r²SCAN", "program": "our DFT code", "known_error": "In our tests on 74 crystals, 83 quadrupole couplings of various elements lay typically 10% from the measured ones, and within 25% four times in five, though small ones can be far off."}, "notes": ["The gradients are for atoms at rest. Vzz is the tensor's principal value of largest size. A coupling is the size of eQVzz/h, for the isotope's tabulated quadrupole moment Q (Stone, IAEA, INDC(NDS)-0833, 2021). A site's number counts its element's sites in the structure's order."], "caution": "Some of these results are doubtful; see the notes after them.", "structure": {"cell": {"a": 4.802, "c": 4.933}, "sites": [["V", "3f", 0.5, 0, 0], ["Pd", "2d", "1/3", "2/3", 0.5], ["Pd", "2e", 0, 0, 0.2552]], "relaxed_in": "r²SCAN", "starting_structure": "a calculated one from the Alexandria database"}, "values": {"sites": {"V": {"Vzz_1e21_V_per_m2": -0.38, "asymmetry": 0.27, "Vzz_axis": "at right angles to c", "isotope": "51V", "quadrupole_coupling_size_MHz": 0.473, "highest_NQR_line_MHz": 0.101}, "Pd1": {"Vzz_1e21_V_per_m2": 6.22, "asymmetry": 0.0, "isotope": "105Pd", "quadrupole_coupling_size_MHz": 99.2, "highest_NQR_line_MHz": 29.8}, "Pd2": {"Vzz_1e21_V_per_m2": -2.29, "asymmetry": 0.0, "isotope": "105Pd", "quadrupole_coupling_size_MHz": 36.6, "highest_NQR_line_MHz": 11.0}}}, "ground_state": {"method": "r²SCAN", "program": "our DFT code", "energy_above_hull_meV_per_atom": 123, "magnetic_order": "none"}, "notes_on_the_results": {"notes": ["By Löwdin's projections, V's d orbitals hold 3.99 electrons, and dxy + dx²−y² − (dxz + dyz)/2 − dz² is +0.09, with z along the axis of Vzz. These counts move charge from anions to cations, so they compare only between sites with like neighbours, and to about 0.03 electron. A positive imbalance makes Vzz more positive, but uneven p orbitals, which aren't counted, often outweigh it.", "The gradient at Pd1 and Pd2 is what is left of large parts that cancel. In our repeats of gradients over 0.3 × 10²¹ V/m² that passed our other checks, our DFT code's and VASP's sizes differed by over a quarter at 3 of 36 sites of Pd and 12 of 55 of Pt.", "At Pd1 and Pd2, a coarser mesh of k-points may change the gradient by up to a quarter, or by 0.04 × 10²¹ V/m² where it is small."]}, "run_times": {"this_property": ["Our DFT code, r²SCAN single point with electric field gradients (7 atoms, 17×17×17 k-mesh): 17 s on 16 vCPUs (Intel Xeon).", "Our DFT code, r²SCAN single point with electric field gradients (7 atoms, 13×13×13 k-mesh): 12 s on 4 vCPUs (AMD EPYC).", "Our DFT code, r²SCAN single point (7 atoms, 10×10×10 k-mesh): 10 s on 4 vCPUs (AMD EPYC).", "Together these used 6.0 vCPU-minutes."]}}